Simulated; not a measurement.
{"formula": "La7RuCl12", "space_group": "R-3", "property": "Bader charges", "method": {"name": "r²SCAN+rVV10, with Bader's analysis of the density", "program": "our DFT code", "known_error": "In our tests on over 100 crystals, our DFT code's and VASP's mean charges of an element differed by 0.01 e in the median, and by about 0.3 e at most, in perchlorates, where our DFT code's match a calculation with all the electrons."}, "notes": ["Sites are numbered by element in the order of the structure's list, and are given only where an element's atoms differ by 0.05 e or more.", "A Bader charge is not an oxidation state: in a salt it's usually smaller, and in an alloy it also counts how the atoms share the space.", "Our own script averages the atoms' charges, and gives any maximum of the density on a bond between two like atoms of a non-metal or metalloid to those atoms.", "The remaining notes are on the crystal's structure and ground state.", "r²SCAN+rVV10 can choose the wrong magnetic order, or give one to a crystal that really has none."], "caution": "The crystal's structure or ground state is in some doubt; see the notes after the results.", "structure": {"cell": {"a": 14.895, "c": 9.845}, "sites": [["La", "3a", 0, 0, 0], ["La", "18f", 0.0337, 0.165, 0.3304], ["Ru", "3b", 0, 0, 0.5], ["Cl", "18f", 0.0294, 0.5773, 0.16], ["Cl", "18f", 0.0399, 0.184, 0.8506]], "relaxed_in": "r²SCAN+rVV10", "starting_structure": "a calculated one from the Alexandria database"}, "values": {"mean_charges_e": {"La": 1.65, "Ru": -2.28, "Cl": -0.77}, "charges_of_unlike_sites_e": {"La1": 1.54, "La2": 1.67}, "mean_basin_volumes_Å3": {"La": 23.6, "Ru": 32.8, "Cl": 34.7}}, "ground_state": {"method": "r²SCAN+rVV10", "program": "our DFT code", "energy_above_hull_meV_per_atom": 88, "magnetic_order": "antiferromagnetic", "kind_of_order_is_decided_in_this_method": false}, "notes_on_the_results": {"notes": ["The basins leave out 3% of the cell, where the density is under 0.001 electrons per bohr³.", "The remaining notes are on the crystal's structure and ground state.", "The crystal's relaxation moved far from the starting structure.", "Against the structure on which the magnetic orders were first compared, the lowest one's relaxation shifts atoms by up to 0.06 Å.", "In r²SCAN+rVV10, a gap as narrow as this crystal's is often half the real one, or less."]}, "run_times": {"this_property": ["Our DFT code, r²SCAN+rVV10 single point with Bader charges (40 atoms, 81 k-points, spin-polarised): 3.5 min on 16 vCPUs (Intel Xeon)."]}}